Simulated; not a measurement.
{"material": "Co₂Al₉ with Ni on 1 of 4 Co sites and Pb on 4 of 18 Al sites", "family": "alloyed compounds of solder joints and wire bonds", "design": {"compound": "Co2Al9", "pad_additive": "Ni", "pad_percent": 30, "solder_additive": "Pb", "solder_percent": 20}, "formula": "Co3NiAl14Pb4", "started_from": "a structure of the plain compound from a list of calculated crystals, which a learned potential may have relaxed", "space_group_of_that_start": "P2_1/c", "method": "r²SCAN, at 0 K, with the cell and atoms relaxed and without spin–orbit coupling", "check_against_measurements": {"summary": "For plain compounds the change of volume passed its check against diffraction, where differences between two missed by 1.6 percentage points (root mean square, 106 crystals), or 2.1 for those of Fe and Co (19). So did an additive's effect on it in alloys without Fe or Co, missing by 0.8 in 10 series. The heat was compared with calorimetry on 52 crystals, and on 11 additions, whose effects it missed by 3.7 kJ for each mole of atoms, against a bar of 2.5, and the energy above rivals is unchecked.", "properties": {"change of volume": {"bar": "missed, with an error in an additive's effect of 1.01 percentage points in alloys with Fe or Co, the only ones that missed, against a bar of 1 and 1.7 for predicting no change", "least_change_taken_as_resolved": "2.2 percentage points"}, "heat of reaction": {"bar": "missed, with an error in a change of 11 kJ for each mole of atoms, against a bar of 8 and 27 for predicting no change", "least_change_taken_as_resolved": "11.1 kJ/mol of atoms"}}}, "warnings": "The compound is in the lowest of the ordered structures that were tried, which isn't always the one that is known, and it may form only when hot or under pressure. Most measured compounds of Cu, Ni, Fe and Co give out more heat than is calculated, so a positive heat needn't mean that one doesn't form. The rivals are the elements and a list of binary compounds, calculated in the same way, with no solid solutions or ternary compounds. Phonons aren't tested.", "volume_change_on_forming_from_the_solid_elements_percent": 1.31, "heat_of_formation_kJ_per_mole_of_atoms": -8.09, "energy_above_its_rivals_kJ_per_mole_of_atoms": 19.56, "rivals_lowest_mixture_by_shares_of_the_atoms": {"Pb": 0.182, "Co2Al5": 0.08, "Co2Al9": 0.625, "Ni2Al3": 0.114}, "largest_move_of_an_atom_on_relaxing_angstrom": 1.22, "largest_strain_of_the_cells_shape_percent": 16.4, "passes_the_test_of_stability": false, "test_of_stability": "On relaxing, no atom moves by over 0.6 Å and the cell's shape strains by at most 12%. The crystal also lies at most 5 kJ for each mole of atoms above its rivals, or, if the compound without additives already lies above its own rivals, at most 5 kJ more than that.", "volume_cubic_angstrom_per_atom": 17.951, "density_g_per_cm3": 6.063, "structure_before_relaxing": {"cell_angstrom": [[6.5402, 0.0, 0.0], [0.0, 6.6375, 0.0], [-0.8417, 0.0, 8.978]], "symbols": ["Al", "Al", "Al", "Al", "Pb", "Pb", "Al", "Al", "Al", "Pb", "Al", "Al", "Al", "Al", "Al", "Al", "Al", "Pb", "Co", "Co", "Ni", "Co"], "fractional_positions": [[0.5, 0.0, 0.5], [0.5, 0.5, 0.0], [0.09443, 0.03189, 0.23173], [0.90557, 0.53189, 0.26827], [0.90557, 0.96811, 0.76827], [0.09443, 0.46811, 0.73173], [0.41231, 0.70724, 0.2731], [0.58769, 0.20724, 0.2269], [0.58769, 0.29276, 0.7269], [0.41231, 0.79276, 0.7731], [0.11076, 0.80706, 0.50372], [0.88924, 0.30706, 0.99628], [0.88924, 0.19294, 0.49628], [0.11076, 0.69294, 0.00372], [0.2842, 0.38647, 0.4563], [0.7158, 0.88647, 0.0437], [0.7158, 0.61353, 0.5437], [0.2842, 0.11353, 0.9563], [0.23549, 0.38025, 0.16592], [0.76451, 0.88025, 0.33408], [0.76451, 0.61975, 0.83408], [0.23549, 0.11975, 0.66592]]}, "structure_after_relaxing": {"cell_angstrom": [[6.2283, -0.0302, 0.0213], [-0.0178, 6.2612, -0.6324], [-0.8192, -0.6902, 10.1944]], "symbols": ["Al", "Al", "Al", "Al", "Pb", "Pb", "Al", "Al", "Al", "Pb", "Al", "Al", "Al", "Al", "Al", "Al", "Al", "Pb", "Co", "Co", "Ni", "Co"], "fractional_positions": [[0.48622, 0.0332, 0.48576], [0.50827, 0.43085, 0.04399], [0.08728, 0.02984, 0.24488], [0.92896, 0.55811, 0.26658], [0.9503, 1.1273, 0.7633], [0.08108, 0.59327, 0.70725], [0.39442, 0.71758, 0.26545], [0.57799, 0.20125, 0.24518], [0.48599, 0.27156, 0.75964], [0.59579, 0.75476, 0.74192], [0.08082, 0.86685, 0.47673], [0.88898, 0.23589, 1.05089], [0.87838, 0.24412, 0.45778], [0.10218, 0.60236, 0.03072], [0.27798, 0.41634, 0.4215], [0.73394, 0.82391, 0.08517], [0.68573, 0.63058, 0.46907], [0.30326, -0.0051, 0.98048], [0.23325, 0.35838, 0.17945], [0.7471, 0.90084, 0.33221], [0.76426, 0.49701, 0.90436], [0.20775, 0.21105, 0.58801]]}, "additives_sites": "One ordered arrangement, the lowest that the learned potential PET-MAD found on relaxing candidates. It also gave the starting volume.", "run_times": ["search of arrangements with the learned potential PET-MAD (22 atoms): 128 s on 16 vCPUs (AMD EPYC).", "r²SCAN relaxation of the cell, 2 runs (22 atoms): 2,291 to 4,915 s each on 16 vCPUs (Intel Xeon).", "r²SCAN bands in the DFT code (22 atoms): 179 s on 16 vCPUs (Intel Xeon)."]}